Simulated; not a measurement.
{"formula": "Zr2Pd4In3", "space_group": "P-3m1", "property": "Bader charges", "method": {"name": "r²SCAN, with Bader's analysis of the density", "program": "our DFT code", "known_error": "In our tests on over 100 crystals, our DFT code's and VASP's mean charges of an element differed by 0.01 e in the median, and by about 0.3 e at most, in perchlorates, where our DFT code's match a calculation with all the electrons."}, "notes": ["Sites are numbered by element in the order of the structure's list, and are given only where an element's atoms differ by 0.05 e or more.", "A Bader charge is not an oxidation state: in a salt it's usually smaller, and in an alloy it also counts how the atoms share the space.", "Our own script averages the atoms' charges, and gives any maximum of the density on a bond between two like atoms of a non-metal or metalloid to those atoms.", "Electrons between the atoms, as in an electride, count as an atom's unless the density has a maximum there."], "structure": {"cell": {"a": 4.672, "c": 8.775}, "sites": [["Zr", "2d", "1/3", "2/3", 0.2159], ["Pd", "2c", 0, 0, 0.3417], ["Pd", "2d", "1/3", "2/3", 0.9045], ["In", "1a", 0, 0, 0], ["In", "2d", "1/3", "2/3", 0.5849]], "relaxed_in": "r²SCAN", "starting_structure": "a calculated one from the Alexandria database"}, "values": {"mean_charges_e": {"Zr": 1.63, "Pd": -0.95, "In": 0.18}, "charges_of_unlike_sites_e": {"Pd1": -0.91, "Pd2": -1.0, "In1": 0.33, "In2": 0.11}, "mean_basin_volumes_Å3": {"Zr": 14.4, "Pd": 20.1, "In": 18.9}}, "ground_state": {"method": "r²SCAN", "program": "our DFT code", "energy_above_hull_meV_per_atom": 85, "magnetic_order": "none"}, "run_times": {"this_property": ["Our DFT code, r²SCAN single point with Bader charges (9 atoms, 648 k-points): 47 s on 4 vCPUs (Intel Xeon)."]}}